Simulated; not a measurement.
{"formula": "K2NpMoO6", "space_group": "I4/mmm", "property": "Bader charges", "method": {"name": "r²SCAN+U (U = 1 eV on Np and 2.7 eV on Mo), with Bader's analysis of the density", "program": "our DFT code", "known_error": "In our tests on over 100 crystals, our DFT code's and VASP's mean charges of an element differed by 0.01 e in the median, and by about 0.3 e at most, in perchlorates, where our DFT code's match a calculation with all the electrons."}, "notes": ["A Bader charge is not an oxidation state: in a salt it's usually smaller, and in an alloy it also counts how the atoms share the space.", "Our own script averages the atoms' charges, and gives any maximum of the density on a bond between two like atoms of a non-metal or metalloid to those atoms.", "The values leave out spin–orbit coupling.", "The remaining notes are on the crystal's structure and ground state.", "The ground state's moments on neptunium are the spins alone, without the orbital moments that spin–orbit coupling brings. The real moments on neptunium, and their order, may be quite different, or they may vanish.", "The gap in r²SCAN+U may be too narrow, but a U on Mo or W can also open a gap in a crystal that is really a metal.", "r²SCAN+U can choose the wrong magnetic order, or give one to a crystal that really has none.", "With a U, an order of the d orbitals can distort a crystal far more than it really does."], "structure": {"cell": {"a": 5.806, "c": 8.22}, "sites": [["K", "4d", 0, 0.5, 0.25], ["Np", "2a", 0, 0, 0], ["Mo", "2b", 0, 0, 0.5], ["O", "4e", 0, 0, 0.2452], ["O", "8h", 0.2567, 0.2567, 0]], "relaxed_in": "r²SCAN+U (U = 1 eV on Np and 2.7 eV on Mo)", "starting_structure": "a calculated one from the Alexandria database"}, "values": {"mean_charges_e": {"K": 0.85, "Np": 2.81, "Mo": 2.43, "O": -1.16}, "mean_basin_volumes_Å3": {"K": 16.6, "Np": 13.9, "Mo": 10.4, "O": 13.5}}, "ground_state": {"method": "r²SCAN+U", "program": "our DFT code", "energy_above_hull_meV_per_atom": 168, "magnetic_order": "antiferromagnetic"}, "notes_on_the_results": {"notes": ["The remaining notes are on the crystal's structure and ground state.", "The crystal's structure is within 0.1 Å of space group Fm-3m.", "The crystal's relaxation began in space group Fm-3m with 10 atoms in the primitive cell, and didn't keep that symmetry."]}, "run_times": {"this_property": ["Our DFT code, r²SCAN+U single point with Bader charges (20 atoms, 150 k-points, spin-polarised): 32 s on 16 vCPUs (Intel Xeon)."]}}